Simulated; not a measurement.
{"formula": "YSc5Ir6", "space_group": "Cmmm", "property": "electric field gradients and quadrupole couplings", "method": {"name": "r²SCAN", "program": "dft", "known_error": "These runs use's own PAW data, which differ from the ground state's."}, "notes": ["The gradients are for atoms at rest. Vzz is the tensor's principal value of largest size. A coupling is the size of eQVzz/h, for the isotope's tabulated quadrupole moment Q (Stone, IAEA, INDC(NDS)-0833, 2021). A site's number counts its element's sites in the structure's order.", "Spin–orbit coupling is left out, which can move the gradients at and beside Ir. In our tests it moved some heavy elements' by next to nothing, and Bi's in Bi₂Se₃ by over half."], "caution": "Some of these results are doubtful; see the notes after them.", "values": {"sites": {"Y": {"Vzz_1e21_V_per_m2": -1.12, "asymmetry": 0.18}, "Sc1": {"Vzz_1e21_V_per_m2": 0.51, "asymmetry": 0.71, "isotope": "45Sc", "quadrupole_coupling_size_MHz": 2.7, "highest_NQR_line_MHz": 0.547}, "Sc2": {"Vzz_1e21_V_per_m2": -0.76, "asymmetry": 0.08, "isotope": "45Sc", "quadrupole_coupling_size_MHz": 4.07, "highest_NQR_line_MHz": 0.871}, "Sc3": {"Vzz_1e21_V_per_m2": -0.62, "asymmetry": 0.67, "isotope": "45Sc", "quadrupole_coupling_size_MHz": 3.31, "highest_NQR_line_MHz": 0.676}, "Ir1": {"Vzz_1e21_V_per_m2": -5.69, "asymmetry": 0.73, "Vzz_axis": "along b", "isotope": "191Ir", "quadrupole_coupling_size_MHz": 112, "highest_NQR_line_MHz": 60.9}, "Ir2": {"Vzz_1e21_V_per_m2": 7.38, "asymmetry": 0.37, "Vzz_axis": "at 39° to its shortest bond (to Sc)", "isotope": "191Ir", "quadrupole_coupling_size_MHz": 146, "highest_NQR_line_MHz": 74.5}}}, "structure": {"cell": {"a": 4.548, "b": 13.655, "c": 6.624}, "sites": [["Y", "2a", 0, 0, 0], ["Sc", "2d", 0, 0, 0.5], ["Sc", "4i", 0, 0.3313, 0], ["Sc", "4j", 0, 0.3329, 0.5], ["Ir", "4l", 0, 0.5, 0.2607], ["Ir", "8n", 0, 0.1697, 0.2552]], "relaxed_in": "r²SCAN", "starting_structure": "a calculated one from the Alexandria database"}, "ground_state": {"method": "r²SCAN", "program": "dft", "energy_above_hull_meV_per_atom": 30, "magnetic_order": "none"}, "notes_on_the_results": {"notes": ["At Ir1, a coarser mesh of k-points changes the gradient by 16%.", "At Ir2, a coarser mesh of k-points changes the gradient by 15%.", "By Löwdin's projections in the DFT code, Ir1's d orbitals hold 8.13 electrons, and dxy + dx²−y² − (dxz + dyz)/2 − dz² is +0.03, with z along the axis of Vzz; Ir2's d orbitals hold 8.13 electrons, and dxy + dx²−y² − (dxz + dyz)/2 − dz² is −0.03, with z along the axis of Vzz. These counts move charge from anions to cations, so they compare only between sites with like neighbours, and to about 0.03 electron. A positive imbalance makes Vzz more positive, but uneven p orbitals, which aren't counted, often outweigh it.", "The gradient at Ir1 and Ir2 is less sure than the known error says.", "At Y, Sc1, Sc2 and Sc3, a coarser mesh of k-points may change the gradient by up to a quarter, or by 0.04 × 10²¹ V/m² where it is small."]}, "run_times": {"this_property": ["r²SCAN single point with electric field gradients (12 atoms, 900 k-points): 76 s on 4 vCPUs (Intel Xeon).", "r²SCAN single point with electric field gradients on a coarser k-mesh as a check (12 atoms, 432 k-points): 68 s on 4 vCPUs (Intel Xeon).", "r²SCAN single point (12 atoms, 432 k-points): 68 s on 4 vCPUs (Intel Xeon).", "Together these used 14 vCPU-minutes."]}}